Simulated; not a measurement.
{"formula": "V2MoAl", "space_group": "P4/mmm", "property": "magnetic ground state among collinear orders", "method": {"name": "r²SCAN", "program": "dft", "known_error": "On metals of V to Ni other than oxides and halides in our tests, it told rightly whether a magnet has a net moment or is an antiferromagnet in 82 of 96, made strong magnets' net moments 14% too large on average, and gave moments to 13 of 22 that have no magnetic order. Its competing phases and elements may have used any of our builds. Put on one zero, their energies agreed within 0.13 meV per atom in nine of ten, but about one magnetic run in fifty ended in another state."}, "notes": ["The moments are spins alone, and a site's is that within a sphere whose radius is about 0.4 of its atom's shortest bond.", "Plain r²SCAN's moments in the antiferromagnetic metals that we tested were about right where the measured ones are large, but 1 to 2 μB too high where those are about 2 μB or less. Plain r²SCAN also gives moments, small or large, to many metals that have no magnetic order."], "caution": "Some of these results are doubtful; see the notes after them.", "structure": {"cell": {"a": 4.23, "c": 3.214}, "sites": [["V", "2e", 0, 0.5, 0.5], ["Mo", "1a", 0, 0, 0], ["Al", "1c", 0.5, 0.5, 0]], "relaxed_in": "r²SCAN", "starting_structure": "a calculated one from the Alexandria database"}, "values": {"magnetic_order": "antiferromagnetic", "kind_of_order_is_decided_in_this_method": true, "net_moment_μB_per_formula_unit": 0.0, "site_moments_μB": {"V": [1.16, -1.16]}, "list_of_orders": [{"order": "the ground state's order (spins opposed in all of the V–V pairs at 2.96 Å and all at 3.25 Å)", "energy_meV_per_magnetic_atom": -31}, {"order": "parallel spins (0.5 μB on V and 0.2 μB on Mo)", "energy_meV_per_magnetic_atom": 0}, {"order": "spins opposed in all of the V–V pairs at 2.96 Å and none at 3.25 Å (0.3 μB on V)", "energy_meV_per_magnetic_atom": 1.3}]}, "ground_state": {"method": "r²SCAN", "program": "dft", "energy_above_hull_meV_per_atom": 54}, "notes_on_the_results": {"notes": ["By their coarse meshes of k-points, the list's energies can be several meV off.", "Another structure of this formula, one from OQMD in space group Ama2, lies 9 meV per atom below the crystal.", "Spins are opposed in all of the V–V pairs at 2.99 Å and in all at 3.21 Å.", "This is the lowest state found from ten collinear starts. The list's distances and energies, per V, are from rougher runs with fewer k-points, on the structure relaxed from parallel spins. With the two compared states relaxed and with the full k-points, this state lies 36 meV per V below parallel spins. The list leaves out the state without moments, which lies at +3.4."]}}